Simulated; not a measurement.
{"formula": "C6H4Cl2N2NiO", "space_group": "P2/c", "property": "infrared spectrum", "method": {"name": "r²SCAN+rVV10, from the harmonic vibrations at Γ and the Born charges, with those charges from Berry phases, and with the electronic permittivity in HSE06", "program": "dft", "known_error": "In our tests of r²SCAN on 200 measured infrared and Raman lines of 41 crystals, half of the frequencies were within 1.6% and nine in ten within 7%, soft ones worst, but no intensity was compared with a measurement; none of those tests was on a magnet."}, "notes": ["In our tests HSE06's electronic permittivity was 5% below the measured one in MnO, and 7 to 25% below PBEsol+U's in four oxides.", "By symmetry, the optical modes are 22Ag + 23Bg, seen in Raman spectra alone; and 24Au + 24Bu, seen in infrared spectra alone.", "Only a few kinds of bond are examined in naming a mode's motion, so it may also stretch others.", "The lines are at their harmonic, transverse frequencies. Stability away from Γ wasn't calculated. Intensities are areas, averaged over directions and for a mole of the formula as it's written. A relative one has the largest as 100, and is null where symmetry forbids the line. Brackets give the direction of the field that is absorbed. Only the main shares of the kinetic energy are given.", "Harmonic stretches of bonds to H lie several per cent above the real ones.", "The remaining notes are on the crystal's structure and ground state.", "Without a U, the gap in r²SCAN+rVV10 of a compound with moments on an open d shell can be several times too narrow.", "r²SCAN+rVV10 can choose the wrong magnetic order, or give one to a crystal that really has none."], "structure": {"cell": {"a": 3.496, "b": 8.856, "c": 11.833, "beta": 95.26}, "sites": [["Ni", "2a", 0, 0, 0], ["C", "4g", 0.0283, 0.249, 0.1908], ["C", "4g", 0.0378, 0.4847, 0.6917], ["C", "4g", 0.0674, 0.3854, 0.131], ["O", "2e", 0, 0.02, 0.25], ["N", "4g", 0.0391, 0.1066, 0.157], ["H", "4g", 0.072, 0.3763, 0.6514], ["H", "4g", 0.1258, 0.3835, 0.043], ["Cl", "4g", 0.4848, 0.1646, 0.9375]], "relaxed_in": "r²SCAN+rVV10", "starting_structure": "a measured one from the Crystallography Open Database"}, "values": {"infrared_active_lines": 48, "strongest_line_cm-1": 752, "its_intensity_km_per_mol": 176, "total_intensity_km_per_mol": 1034, "highest_polar_longitudinal_frequency_cm-1": 3227, "lines": [{"frequency_cm-1": 39, "symmetry": "Au (∥ b)", "relative_intensity": 0, "raman_active": false, "kinetic_energy": "Cl 35%, Ni 32%, C 20%"}, {"frequency_cm-1": 60, "symmetry": "Bu (⊥ b)", "relative_intensity": 2, "raman_active": false, "kinetic_energy": "C 34%, Cl 30%, Ni 26%"}, {"frequency_cm-1": 64, "symmetry": "Bg", "relative_intensity": null, "raman_active": true, "kinetic_energy": "C 90%", "motion": "shifts C₆H₄ON₂ groups"}, {"frequency_cm-1": 69, "symmetry": "Bu (⊥ b)", "relative_intensity": 3, "raman_active": false, "kinetic_energy": "C 62%", "motion": "turns C₆H₄ON₂ groups"}, {"frequency_cm-1": 101, "symmetry": "Ag", "relative_intensity": null, "raman_active": true, "kinetic_energy": "C 46%, Cl 25%, N 16%", "motion": "shifts C₆H₄ON₂ groups"}, {"frequency_cm-1": 112, "symmetry": "Bg", "relative_intensity": null, "raman_active": true, "kinetic_energy": "C 54%, Cl 23%"}, {"frequency_cm-1": 121, "symmetry": "Bg", "relative_intensity": null, "raman_active": true, "kinetic_energy": "C 36%, N 31%, O 28%", "motion": "turns C₆H₄ON₂ groups"}, {"frequency_cm-1": 124, "symmetry": "Au (∥ b)", "relative_intensity": 2, "raman_active": false, "kinetic_energy": "Cl 64%, Ni 30%"}, {"frequency_cm-1": 128, "symmetry": "Ag", "relative_intensity": null, "raman_active": true, "kinetic_energy": "C 63%", "motion": "turns C₆H₄ON₂ groups"}, {"frequency_cm-1": 143, "symmetry": "Bg", "relative_intensity": null, "raman_active": true, "kinetic_energy": "Cl 70%, C 23%"}, {"frequency_cm-1": 146, "symmetry": "Au (∥ b)", "relative_intensity": 0, "raman_active": false, "kinetic_energy": "C 52%, Ni 17%", "motion": "turns C₆H₄ON₂ groups"}, {"frequency_cm-1": 150, "symmetry": "Bu (⊥ b)", "relative_intensity": 0, "raman_active": false, "kinetic_energy": "C 35%, Cl 33%, Ni 23%"}, {"frequency_cm-1": 155, "symmetry": "Ag", "relative_intensity": null, "raman_active": true, "kinetic_energy": "Cl 69%, C 21%"}, {"frequency_cm-1": 156, "symmetry": "Bu (⊥ b)", "relative_intensity": 1, "raman_active": false, "kinetic_energy": "C 25%, N 21%, Cl 20%"}, {"frequency_cm-1": 173, "symmetry": "Bg", "relative_intensity": null, "raman_active": true, "kinetic_energy": "Cl 98%"}, {"frequency_cm-1": 174, "symmetry": "Ag", "relative_intensity": null, "raman_active": true, "kinetic_energy": "Cl 98%"}, {"frequency_cm-1": 177, "symmetry": "Au (∥ b)", "relative_intensity": 8, "raman_active": false, "kinetic_energy": "Cl 49%, C 27%"}, {"frequency_cm-1": 184, "symmetry": "Bu (⊥ b)", "relative_intensity": 14, "raman_active": false, "kinetic_energy": "Cl 57%, Ni 25%"}, {"frequency_cm-1": 186, "symmetry": "Bg", "relative_intensity": null, "raman_active": true, "kinetic_energy": "N 31%, C 28%, O 22%"}, {"frequency_cm-1": 204, "symmetry": "Au (∥ b)", "relative_intensity": 6, "raman_active": false, "kinetic_energy": "Ni 78%, Cl 19%"}, {"frequency_cm-1": 220, "symmetry": "Bg", "relative_intensity": null, "raman_active": true, "kinetic_energy": "C 56%, O 28%", "motion": "bends C₆H₄ON₂ groups"}, {"frequency_cm-1": 221, "symmetry": "Bu (⊥ b)", "relative_intensity": 16, "raman_active": false, "kinetic_energy": "C 36%, Ni 23%, O 17%"}, {"frequency_cm-1": 226, "symmetry": "Bu (⊥ b)", "relative_intensity": 30, "raman_active": false, "kinetic_energy": "Ni 30%, O 23%, C 22%"}, {"frequency_cm-1": 232, "symmetry": "Au (∥ b)", "relative_intensity": 0, "raman_active": false, "kinetic_energy": "Ni 50%, Cl 49%"}, {"frequency_cm-1": 238, "symmetry": "Bu (⊥ b)", "relative_intensity": 68, "raman_active": false, "kinetic_energy": "Ni 41%, Cl 31%"}, {"frequency_cm-1": 248, "symmetry": "Ag", "relative_intensity": null, "raman_active": true, "kinetic_energy": "Cl 97%"}, {"frequency_cm-1": 251, "symmetry": "Bg", "relative_intensity": null, "raman_active": true, "kinetic_energy": "Cl 89%"}, {"frequency_cm-1": 272, "symmetry": "Bu (⊥ b)", "relative_intensity": 9, "raman_active": false, "kinetic_energy": "Ni 59%, Cl 38%"}, {"frequency_cm-1": 276, "symmetry": "Au (∥ b)", "relative_intensity": 37, "raman_active": false, "kinetic_energy": "Ni 60%, Cl 40%"}, {"frequency_cm-1": 303, "symmetry": "Ag", "relative_intensity": null, "raman_active": true, "kinetic_energy": "N 60%, C 28%", "motion": "bends C₆H₄ON₂ groups"}, {"frequency_cm-1": 314, "symmetry": "Au (∥ b)", "relative_intensity": 0, "raman_active": false, "kinetic_energy": "N 61%, C 27%", "motion": "bends C₆H₄ON₂ groups"}, {"frequency_cm-1": 441, "symmetry": "Bu (⊥ b)", "relative_intensity": 7, "raman_active": false, "kinetic_energy": "C 63%, H 30%", "motion": "bends C₆H₄ON₂ groups"}, {"frequency_cm-1": 443, "symmetry": "Bg", "relative_intensity": null, "raman_active": true, "kinetic_energy": "C 63%, H 29%", "motion": "bends C₆H₄ON₂ groups"}, {"frequency_cm-1": 465, "symmetry": "Bg", "relative_intensity": null, "raman_active": true, "kinetic_energy": "C 50%, N 26%, O 17%", "motion": "bends C₆H₄ON₂ groups"}, {"frequency_cm-1": 469, "symmetry": "Bu (⊥ b)", "relative_intensity": 5, "raman_active": false, "kinetic_energy": "C 47%, N 27%, O 19%", "motion": "bends C₆H₄ON₂ groups"}, {"frequency_cm-1": 548, "symmetry": "Ag", "relative_intensity": null, "raman_active": true, "kinetic_energy": "C 66%, N 15%", "motion": "bends C₆H₄ON₂ groups"}, {"frequency_cm-1": 552, "symmetry": "Au (∥ b)", "relative_intensity": 1, "raman_active": false, "kinetic_energy": "C 64%, N 17%", "motion": "bends C₆H₄ON₂ groups"}, {"frequency_cm-1": 552, "symmetry": "Ag", "relative_intensity": null, "raman_active": true, "kinetic_energy": "C 64%, N 16%, H 15%", "motion": "bends C₆H₄ON₂ groups"}, {"frequency_cm-1": 554, "symmetry": "Au (∥ b)", "relative_intensity": 1, "raman_active": false, "kinetic_energy": "C 66%, N 16%", "motion": "bends C₆H₄ON₂ groups"}, {"frequency_cm-1": 612, "symmetry": "Bg", "relative_intensity": null, "raman_active": true, "kinetic_energy": "N 55%, O 29%", "motion": "bends C₆H₄ON₂ groups"}, {"frequency_cm-1": 614, "symmetry": "Bu (⊥ b)", "relative_intensity": 2, "raman_active": false, "kinetic_energy": "N 56%, O 28%", "motion": "bends C₆H₄ON₂ groups"}, {"frequency_cm-1": 633, "symmetry": "Bu (⊥ b)", "relative_intensity": 4, "raman_active": false, "kinetic_energy": "C 69%, N 16%", "motion": "bends C₆H₄ON₂ groups"}, {"frequency_cm-1": 634, "symmetry": "Bg", "relative_intensity": null, "raman_active": true, "kinetic_energy": "C 71%", "motion": "bends C₆H₄ON₂ groups"}, {"frequency_cm-1": 752, "symmetry": "Bu (⊥ b)", "relative_intensity": 100, "raman_active": false, "kinetic_energy": "H 70%, C 29%", "motion": "bends C₆H₄ON₂ groups"}, {"frequency_cm-1": 757, "symmetry": "Bg", "relative_intensity": null, "raman_active": true, "kinetic_energy": "H 71%, C 28%", "motion": "bends C₆H₄ON₂ groups"}, {"frequency_cm-1": 777, "symmetry": "Au (∥ b)", "relative_intensity": 6, "raman_active": false, "kinetic_energy": "C 76%, H 17%", "motion": "bends C₆H₄ON₂ groups"}, {"frequency_cm-1": 778, "symmetry": "Ag", "relative_intensity": null, "raman_active": true, "kinetic_energy": "C 77%, H 17%", "motion": "bends C₆H₄ON₂ groups"}, {"frequency_cm-1": 784, "symmetry": "Au (∥ b)", "relative_intensity": 20, "raman_active": false, "kinetic_energy": "C 67%, O 15%", "motion": "stretches C–C symmetrically"}, {"frequency_cm-1": 786, "symmetry": "Ag", "relative_intensity": null, "raman_active": true, "kinetic_energy": "C 68%, O 16%", "motion": "stretches C–C symmetrically"}, {"frequency_cm-1": 858, "symmetry": "Au (∥ b)", "relative_intensity": 4, "raman_active": false, "kinetic_energy": "H 61%, C 38%", "motion": "bends C₆H₄ON₂ groups"}, {"frequency_cm-1": 861, "symmetry": "Ag", "relative_intensity": null, "raman_active": true, "kinetic_energy": "H 62%, C 36%", "motion": "bends C₆H₄ON₂ groups"}, {"frequency_cm-1": 920, "symmetry": "Bg", "relative_intensity": null, "raman_active": true, "kinetic_energy": "C 38%, N 37%, O 20%", "motion": "bends C₆H₄ON₂ groups"}, {"frequency_cm-1": 920, "symmetry": "Bu (⊥ b)", "relative_intensity": 6, "raman_active": false, "kinetic_energy": "N 37%, C 37%, O 20%"}, {"frequency_cm-1": 945, "symmetry": "Bu (⊥ b)", "relative_intensity": 17, "raman_active": false, "kinetic_energy": "N 37%, C 32%, O 28%"}, {"frequency_cm-1": 946, "symmetry": "Bg", "relative_intensity": null, "raman_active": true, "kinetic_energy": "N 37%, C 32%, O 28%"}, {"frequency_cm-1": 955, "symmetry": "Au (∥ b)", "relative_intensity": 5, "raman_active": false, "kinetic_energy": "N 81%, C 15%"}, {"frequency_cm-1": 955, "symmetry": "Ag", "relative_intensity": null, "raman_active": true, "kinetic_energy": "N 84%"}, {"frequency_cm-1": 980, "symmetry": "Bg", "relative_intensity": null, "raman_active": true, "kinetic_energy": "H 75%, C 25%", "motion": "bends C₆H₄ON₂ groups"}, {"frequency_cm-1": 982, "symmetry": "Bu (⊥ b)", "relative_intensity": 0, "raman_active": false, "kinetic_energy": "H 75%, C 25%", "motion": "bends C₆H₄ON₂ groups"}, {"frequency_cm-1": 1007, "symmetry": "Au (∥ b)", "relative_intensity": 0, "raman_active": false, "kinetic_energy": "C 48%, H 44%"}, {"frequency_cm-1": 1010, "symmetry": "Ag", "relative_intensity": null, "raman_active": true, "kinetic_energy": "H 60%, C 37%", "motion": "bends C₆H₄ON₂ groups"}, {"frequency_cm-1": 1018, "symmetry": "Au (∥ b)", "relative_intensity": 1, "raman_active": false, "kinetic_energy": "H 69%, C 29%", "motion": "bends C₆H₄ON₂ groups"}, {"frequency_cm-1": 1024, "symmetry": "Ag", "relative_intensity": null, "raman_active": true, "kinetic_energy": "H 53%, C 42%", "motion": "bends C₆H₄ON₂ groups"}, {"frequency_cm-1": 1072, "symmetry": "Ag", "relative_intensity": null, "raman_active": true, "kinetic_energy": "O 53%, N 24%, C 21%"}, {"frequency_cm-1": 1074, "symmetry": "Au (∥ b)", "relative_intensity": 13, "raman_active": false, "kinetic_energy": "O 54%, N 24%, C 20%"}, {"frequency_cm-1": 1163, "symmetry": "Bu (⊥ b)", "relative_intensity": 2, "raman_active": false, "kinetic_energy": "H 77%, C 22%", "motion": "bends C₆H₄ON₂ groups"}, {"frequency_cm-1": 1165, "symmetry": "Bg", "relative_intensity": null, "raman_active": true, "kinetic_energy": "H 75%, C 22%", "motion": "bends C₆H₄ON₂ groups"}, {"frequency_cm-1": 1188, "symmetry": "Au (∥ b)", "relative_intensity": 17, "raman_active": false, "kinetic_energy": "H 87%", "motion": "bends C₆H₄ON₂ groups"}, {"frequency_cm-1": 1195, "symmetry": "Ag", "relative_intensity": null, "raman_active": true, "kinetic_energy": "H 87%", "motion": "bends C₆H₄ON₂ groups"}, {"frequency_cm-1": 1287, "symmetry": "Bu (⊥ b)", "relative_intensity": 1, "raman_active": false, "kinetic_energy": "C 48%, H 42%", "motion": "bends C₆H₄ON₂ groups"}, {"frequency_cm-1": 1294, "symmetry": "Bg", "relative_intensity": null, "raman_active": true, "kinetic_energy": "C 46%, H 45%", "motion": "bends C₆H₄ON₂ groups"}, {"frequency_cm-1": 1392, "symmetry": "Ag", "relative_intensity": null, "raman_active": true, "kinetic_energy": "C 46%, H 28%, N 26%", "motion": "stretches C–N"}, {"frequency_cm-1": 1392, "symmetry": "Au (∥ b)", "relative_intensity": 20, "raman_active": false, "kinetic_energy": "C 46%, H 28%, N 26%", "motion": "stretches C–N"}, {"frequency_cm-1": 1396, "symmetry": "Bu (⊥ b)", "relative_intensity": 11, "raman_active": false, "kinetic_energy": "C 42%, H 38%, N 20%"}, {"frequency_cm-1": 1398, "symmetry": "Bg", "relative_intensity": null, "raman_active": true, "kinetic_energy": "C 42%, H 38%, N 20%"}, {"frequency_cm-1": 1434, "symmetry": "Au (∥ b)", "relative_intensity": 2, "raman_active": false, "kinetic_energy": "C 70%, H 18%", "motion": "stretches C–C"}, {"frequency_cm-1": 1436, "symmetry": "Ag", "relative_intensity": null, "raman_active": true, "kinetic_energy": "C 70%, H 18%", "motion": "stretches C–C"}, {"frequency_cm-1": 1478, "symmetry": "Au (∥ b)", "relative_intensity": 42, "raman_active": false, "kinetic_energy": "C 85%", "motion": "stretches C–C antisymmetrically"}, {"frequency_cm-1": 1481, "symmetry": "Ag", "relative_intensity": null, "raman_active": true, "kinetic_energy": "C 83%", "motion": "stretches C–C antisymmetrically"}, {"frequency_cm-1": 1553, "symmetry": "Bu (⊥ b)", "relative_intensity": 4, "raman_active": false, "kinetic_energy": "C 74%"}, {"frequency_cm-1": 1554, "symmetry": "Bg", "relative_intensity": null, "raman_active": true, "kinetic_energy": "C 74%"}, {"frequency_cm-1": 1576, "symmetry": "Au (∥ b)", "relative_intensity": 41, "raman_active": false, "kinetic_energy": "C 89%", "motion": "stretches C–C"}, {"frequency_cm-1": 1576, "symmetry": "Ag", "relative_intensity": null, "raman_active": true, "kinetic_energy": "C 89%", "motion": "stretches C–C"}, {"frequency_cm-1": 1641, "symmetry": "Bu (⊥ b)", "relative_intensity": 1, "raman_active": false, "kinetic_energy": "C 89%", "motion": "stretches C–C"}, {"frequency_cm-1": 1642, "symmetry": "Bg", "relative_intensity": null, "raman_active": true, "kinetic_energy": "C 88%", "motion": "stretches C–C"}, {"frequency_cm-1": 3178, "symmetry": "Bu (⊥ b)", "relative_intensity": 1, "raman_active": false, "kinetic_energy": "H 92%", "motion": "stretches C–H"}, {"frequency_cm-1": 3178, "symmetry": "Bg", "relative_intensity": null, "raman_active": true, "kinetic_energy": "H 92%", "motion": "stretches C–H"}, {"frequency_cm-1": 3186, "symmetry": "Au (∥ b)", "relative_intensity": 35, "raman_active": false, "kinetic_energy": "H 92%", "motion": "stretches C–H"}, {"frequency_cm-1": 3186, "symmetry": "Ag", "relative_intensity": null, "raman_active": true, "kinetic_energy": "H 92%", "motion": "stretches C–H"}, {"frequency_cm-1": 3225, "symmetry": "Bg", "relative_intensity": null, "raman_active": true, "kinetic_energy": "H 91%", "motion": "stretches C–H"}, {"frequency_cm-1": 3226, "symmetry": "Ag", "relative_intensity": null, "raman_active": true, "kinetic_energy": "H 92%", "motion": "stretches C–H"}, {"frequency_cm-1": 3226, "symmetry": "Bu (⊥ b)", "relative_intensity": 16, "raman_active": false, "kinetic_energy": "H 92%", "motion": "stretches C–H"}, {"frequency_cm-1": 3227, "symmetry": "Au (∥ b)", "relative_intensity": 0, "raman_active": false, "kinetic_energy": "H 92%", "motion": "stretches C–H"}]}, "ground_state": {"method": "r²SCAN+rVV10", "program": "dft", "energy_above_hull_meV_per_atom": 385, "magnetic_order": "antiferromagnetic"}, "notes_on_the_results": {"notes": ["The Born charges, as means over directions and each element's atoms, are 1.64 for Ni, 0.00 for C, −0.20 for O, −0.09 for N, 0.18 for H and −1.00 for Cl. A line's dipole needn't follow from the mean Born charges, since their principal values run from 1.16 to 2.30 for Ni, from −0.40 to 0.48 for C, from −1.07 to 0.49 for O, from −0.41 to 0.30 for N and from −1.35 to −0.60 for Cl."]}, "run_times": {"this_property": ["r²SCAN+rVV10 finite-difference Γ-point phonons with their ground state (32 atoms, 48 k-points, spin-polarised): 47 min on 16 vCPUs (Intel Xeon).", "r²SCAN+rVV10 single point with Berry-phase polarisation, 49 runs (32 atoms, 108 k-points, spin-polarised): 21 s to 1.9 min each on 16 vCPUs, summing to 54 min.", "HSE06 single point (32 atoms, 12 k-points, spin-polarised): 53 s on 16 vCPUs (Intel Xeon).", "HSE06 DFPT permittivity and Born charges with their ground state (32 atoms, 12 k-points, further k-points of its own for the field's response, spin-polarised): 12 min on 32 vCPUs (Intel Xeon).", "Together these used 34 vCPU-hours."]}}